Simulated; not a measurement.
{"formula": "SrCa2Au", "space_group": "Pnma", "property": "Mössbauer parameters", "of": {"nucleus": "197Au"}, "method": {"name": "r²SCAN", "program": "dft", "known_error": "Those of linear gold(I) were 11 to 38% too small, and those of square-planar gold(III) up to 1.9 mm/s off, most of all where the measured one is near zero. These runs use the DFT code's usual PAW data, as the ground state did."}, "notes": ["The hyperfine field rests on the calculated magnetic order, leaves out its orbital and dipolar parts, which can be as large, and isn't given as a value. It has hardly been tested at this nucleus, and may be several times off.", "Spin–orbit coupling is left out, which can move the gradients at and beside Au. In our tests it moved some heavy elements' by next to nothing, and Bi's in Bi₂Se₃ by over half.", "The gradients are those of the magnetic state, whose order, uneven filling of the orbitals or slight distortion can give a site a gradient or an asymmetry that the structure's symmetry forbids.", "The line was fitted to shifts from −1.47 to +2.45 mm/s, so one outside that range may be further off."], "caution": "The crystal's structure or ground state is in some doubt; see the notes after the results.", "values": {"sites": {"Au": {"isomer_shift_mm_per_s": null, "quadrupole_splitting_mm_per_s": 1.79, "Vzz_1e21_V_per_m2": 15.7, "asymmetry": 0.68, "Vzz_axis": "along a", "contact_hyperfine_field_T": null}}}, "structure": {"cell": {"a": 8.056, "b": 10.205, "c": 6.848}, "sites": [["Sr", "4c", 0.0353, 0.25, 0.1362], ["Ca", "8d", 0.1701, 0.0668, 0.6591], ["Au", "4c", 0.3809, 0.25, 0.925]], "relaxed_in": "r²SCAN", "starting_structure": "a calculated one from the Alexandria database"}, "ground_state": {"method": "r²SCAN", "program": "dft", "energy_above_hull_meV_per_atom": null, "magnetic_order": "ferromagnetic"}, "notes_on_the_results": {"notes": ["The parameters are for atoms at rest. Velocities are for the γ ray of 77.3 keV. The splitting has the sign of eQVzz, for the ground level's tabulated quadrupole moment Q of +547 mb (Stone, IAEA, INDC(NDS)-0833, 2021).", "At Au the isomer shift comes out as +6.70 mm/s.", "At Au the calculation gives a contact hyperfine field of +79.5 T, counted as positive along the crystal's net spin moment.", "The isomer shift is against a source in Pt, from the density at the nucleus by a straight line that is fitted to the measured shifts of 12 sites. It misses those by nearly a fifth of their range, so the shift isn't given as a value.", "The remaining notes are on the crystal's structure and ground state.", "DFT often gives a metal weak moments that the real one lacks, so this one's may not be real.", "We don't give the energy above the hull and the band gap with spin–orbit coupling, which are in doubt."]}, "run_times": {"this_property": ["r²SCAN single point with electric field gradients (16 atoms, 336 k-points, spin-polarised): 2.4 min on 16 vCPUs (Intel Xeon).", "r²SCAN single point with electric field gradients on a coarser k-mesh as a check (16 atoms, 160 k-points, spin-polarised): 3.1 min on 16 vCPUs (Intel Xeon).", "Together these used 89 vCPU-minutes."]}}